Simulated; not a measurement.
{"formula": "CsV3[BP2O8(OH)2]2·2H2O", "space_group": "C2/m", "property": "magnetic ground state among collinear orders", "method": {"name": "r²SCAN+U (U = 1 eV on V)", "program": "dft", "known_error": "On oxides and halides with a U in our tests, it told rightly whether a magnet has a net moment or is an antiferromagnet in 158 of 184, missed measured ordered moments by 0.3 μB on average, and gave an order to 10 of 11 that really have none. Its competing phases and elements may have used one too. Put on one zero, their energies agreed within 0.13 meV per atom in nine of ten, but about one magnetic run in fifty ended in another state."}, "notes": ["The moments are spins alone, and a site's is that within a sphere whose radius is about 0.4 of its atom's shortest bond.", "A label such as V1 counts that element's sites, in the structure's order.", "In our tests on oxides, the gap in r²SCAN with a U missed measured ones by 0.5 eV on average, and was about as often too wide as too narrow."], "caution": "Some of these results are doubtful; see the notes after them.", "values": {"magnetic_order": "ferromagnetic", "kind_of_order_is_decided_in_this_method": false, "net_moment_μB_per_formula_unit": 6.0, "magnetisation_T": 0.17, "site_moments_μB": {"V1": 1.57, "V2": 1.56}, "list_of_orders": [{"order": "parallel spins", "energy_meV_per_magnetic_atom": 0}, {"order": "spins opposed in all of the V2–V2 pairs at 4.78 Å, all of the V1–V1 pairs at 5.04 Å and all of the V1–V2 pairs at 5.41 Å", "energy_meV_per_magnetic_atom": 0.4}, {"order": "spins opposed in all of the V2–V2 pairs at 4.78 Å, all of the V1–V1 pairs at 5.04 Å and half of the V1–V2 pairs at 5.41 Å", "energy_meV_per_magnetic_atom": 0.5}]}, "structure": {"cell": {"a": 9.56, "b": 18.523, "c": 5.04, "beta": 110.51}, "sites": [["Cs", "2a", 0, 0, 0], ["V", "2d", 0, 0.5, 0.5], ["V", "4e", 0.25, 0.25, 0], ["H", "8j", 0.0281, 0.248, 0.2559], ["H", "8j", 0.1389, 0.459, 0.0315], ["B", "4h", 0, 0.1652, 0.5], ["P", "8j", 0.2143, 0.3605, 0.4793], ["O", "4i", 0.3492, 0, 0.0817], ["O", "8j", 0.0509, 0.2117, 0.7528], ["O", "8j", 0.117, 0.4275, 0.3742], ["O", "8j", 0.1238, 0.1174, 0.5049], ["O", "8j", 0.16, 0.2992, 0.2645], ["O", "8j", 0.2162, 0.3398, 0.7729]], "relaxed_in": "r²SCAN+U (U = 1 eV on V)", "starting_structure": "a calculated one from the Materials Project"}, "ground_state": {"method": "r²SCAN+U", "program": "dft", "energy_above_hull_meV_per_atom": 0}, "notes_on_the_results": {"notes": ["By their coarse meshes of k-points, the list's energies can be several meV off.", "The lowest orders that were compared lie within 1 meV per magnetic atom of each other, so in this method the crystal would order only below about 10 K, if at all, unless other pairs of spins couple more strongly.", "The magnetic order is undecided, since the lowest states are too close to rank with confidence. One of them has opposed spins and no net moment, and the values are for another.", "This is the lowest state found from 11 collinear starts. The list's distances and energies, per V, are from rougher runs with fewer k-points, on the structure relaxed from parallel spins. With the full k-points, and relaxed only where that promised a gain, the best other state lies 0.4 meV per V higher. The gap depends on the order: in r²SCAN+U and on the same k-points, another state, with opposed spins and no net moment, has a gap that is 0.14 eV wider. The list leaves out further states, from +0.6 up.", "The electrons with a U may settle in several states, and this is the lowest that a search found in this cell."]}}